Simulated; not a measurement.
{"series": "RuH2(PF3)4*, on the clean faces of conductors", "what_changes": "the face", "about": "These values are gathered from the members' own records, and the series may have further members that aren't given here. A pair of members is compared in the methods that have both. The methods disagree on it if two put it in opposite orders, each by more than any stated margin, and it's otherwise too close to tell if one is within that margin. Signs are counted likewise. A percentage is null where the mean size is within the margin. Agreement between methods doesn't show that they're right.", "quantities": [{"quantity": "the energy of RuH2(PF3)4(g) → RuH2(PF3)4*, in eV", "methods_and_checks": ["Plane-wave PAW DFT. rev-vdW-DF2 made the structures and vibrations, from starts that learned potentials proposed, and r²SCAN+rVV10, optB88-vdW and RPBE are single points on those structures. optB88-vdW is close kin to rev-vdW-DF2, so their agreement shows little, and RPBE has no dispersion, so it binds large fragments too weakly. A star marks what is adsorbed. Each fragment is alone in its cell on a clean face, where a film that grows is crowded and rough. Energies are electronic, with no zero-point energy unless they say so. Against 9 binding energies of H, O and small molecules on Ru, Rh and Ir, derived from measurements, the mean absolute error was 0.33 eV (29% of the mean size) in rev-vdW-DF2, 0.49 (43%) in r²SCAN+rVV10, 0.33 (29%) in optB88-vdW and 0.29 (25%) in RPBE. In rev-vdW-DF2, all of them were too strong. RPBE's error is mostly that of NH₃ and two alkanes, which it binds too weakly or not at all. In rev-vdW-DF2, 7 differences between them of over 0.2 eV (0.61 on average) were 25% off, and 100% had the right sign. So rev-vdW-DF2 missed our pass mark (0.2 eV and 25%, with differences under 50% off and 85% right in sign). Trends between faces are barely tested. No measured case had a halogen, a precursor or a large ligand, or was on Mo or a compound. In all 26 whole reactions that were checked against tabulated enthalpies (of metal halides, carbonyls and RuO₄), all four methods put the way from the gaseous precursor to the film too far uphill, by a mean 1.6 to 1.9 eV a molecule (47% to 57% of the mean size). Their spread doesn't show this error, and how it's shared among the steps is unknown."], "members": [{"member": "CsCl-type RuSi(110)", "rev-vdW-DF2": -0.84, "r²SCAN+rVV10": -1.14, "optB88-vdW": -0.97, "RPBE": 0.96}, {"member": "Ru(0001)", "note": "In DFT 3 of its 4 starts didn't stay whole, and the lowest of those became RuH(PF3)3* + PF3* + H*, so this minimum may be a high and short-lived one, whose energy is no guide to how strongly the face binds it.", "rev-vdW-DF2": -0.66, "r²SCAN+rVV10": -1.07, "optB88-vdW": -0.89, "RPBE": 0.8}, {"member": "RuAl(100)", "note": "In DFT 3 of its 4 starts didn't stay whole, and the lowest of those became RuH2(PF2)2(PF3)2* + 2 F*, so this minimum may be a high and short-lived one, whose energy is no guide to how strongly the face binds it.", "rev-vdW-DF2": -0.64, "r²SCAN+rVV10": -0.71, "optB88-vdW": -0.83, "RPBE": 0.33}, {"member": "RuAl(110)", "note": "It has a pose 0.10 eV lower in rev-vdW-DF2 that counts as broken, though its Ru–H distance is only 2.06 Å, so its energy depends on where a bond is taken to end. In DFT 1 of its 5 starts didn't stay whole, and the lowest of those became RuH(PF3)4* + H*, so this minimum may be a high and short-lived one, whose energy is no guide to how strongly the face binds it.", "rev-vdW-DF2": -1.18, "r²SCAN+rVV10": -1.47, "optB88-vdW": -1.32, "RPBE": 0.35}], "agreement": {"margin": 0.05, "all methods but RPBE": {"on_each_member's_sign": {"agree": 4, "disagree": 0}, "on_each_pair's_order": {"agree": 5, "disagree": 0, "too_close_to_tell": 1}}, "all methods": {"on_each_member's_sign": {"agree": 0, "disagree": 4}, "on_each_pair's_order": {"agree": 2, "disagree": 3, "too_close_to_tell": 1}}, "r²SCAN+rVV10 against rev-vdW-DF2": {"on_each_member's_sign": {"agree": 4, "disagree": 0}, "on_each_pair's_order": {"agree": 5, "disagree": 0, "too_close_to_tell": 1}, "mean_difference": -0.267, "mean_absolute_difference_as_percent_of_the_mean_size": 32.2, "mean_absolute_difference_in_changes_between_members_as_percent_of_their_mean_size": 57.2}, "optB88-vdW against rev-vdW-DF2": {"on_each_member's_sign": {"agree": 4, "disagree": 0}, "on_each_pair's_order": {"agree": 5, "disagree": 0, "too_close_to_tell": 1}, "mean_difference": -0.173, "mean_absolute_difference_as_percent_of_the_mean_size": 20.8, "mean_absolute_difference_in_changes_between_members_as_percent_of_their_mean_size": 19.4}, "RPBE against rev-vdW-DF2": {"on_each_member's_sign": {"agree": 0, "disagree": 4}, "on_each_pair's_order": {"agree": 2, "disagree": 2, "too_close_to_tell": 2}, "mean_difference": 1.44, "mean_absolute_difference_as_percent_of_the_mean_size": 173.5, "mean_absolute_difference_in_changes_between_members_as_percent_of_their_mean_size": 142.2}}}]}